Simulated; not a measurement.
{"formula": "CuScO2", "space_group": "P6_3/mmc", "property": "point defect", "of": {"defect": "O vacancy"}, "method": {"name": "DD-RSH-CAM supercell at one k-point, with the atoms held where r²SCAN left them after a search in PBEsol, and corrected for its size", "program": "VASP 6.6.1, with our DFT code for the band gap and the permittivities, and pydefect 0.10.1 for the correction", "known_error": "Seven anion vacancies' levels were 0.2 eV from measured ones on average."}, "notes": ["Charges from +2 to −4 were calculated, in a supercell of 72 atoms whose images lie 9.6 Å apart. There, at one mean-value k-point, away from Γ, VASP relaxed 17 defect structures with PBEsol, and then, with r²SCAN, the best at each charge that the defect held. A relaxation stops, often at its first step in the second functional, once it is predicted to gain under 4 meV more in the first or 8 meV in the second, and that gain is counted. One that runs out of steps may have up to 50 meV left. The size correction (after Kumagai and Oba) uses a static permittivity of 8.0 to 14.7 by axis.", "A charge more negative than −2 would be unusual for this defect, and isn't counted.", "The remaining notes are on the crystal's structure and ground state.", "r²SCAN binds monovalent Cu in oxides too weakly against divalent Cu and the metal, by about 0.1 eV for each Cu atom in our test against measurement. So it makes Cu₂O unstable against CuO and Cu, though the real one is stable.", "r²SCAN puts Cu's and Ag's filled d levels too high, so such a compound's gap is typically 0.8 to 1.5 eV too narrow, and can close."], "caution": "Some of these results are doubtful; see the notes after them.", "structure": {"cell": {"a": 3.216, "c": 11.351}, "sites": [["Cu", "2c", "1/3", "2/3", 0.25], ["Sc", "2a", 0, 0, 0], ["O", "4f", "1/3", "2/3", 0.0895]], "relaxed_in": "r²SCAN", "starting_structure": "a measured one from the Crystallography Open Database"}, "values": {"host_band_gap_eV": 4.68, "stable_charges": [2, 1, 0], "further_charges_may_be_stable": true, "transition_levels": [{"charges": "+2/+1", "above_valence_band_eV": 0.94, "below_conduction_band_eV": 3.74}, {"charges": "+1/0", "above_valence_band_eV": 1.66, "below_conduction_band_eV": 3.02}]}, "ground_state": {"method": "r²SCAN", "program": "our DFT code", "energy_above_hull_meV_per_atom": 12, "magnetic_order": "none"}, "notes_on_the_results": {"notes": ["VASP then ran DD-RSH-CAM on seven of the defect's structures and on the perfect cell, with the atoms held. Those are the states that were stable in r²SCAN or might become so, and the hybrid hasn't tested any other charge. The valence-band top is the perfect cell's highest level, moved by r²SCAN's step from its k-point to the true top, and the gap of 4.7 eV is DD-RSH-CAM's by our DFT code. DD-RSH-CAM's share of exact exchange falls from 100% at short range to 18% at long range, which is the inverse of the crystal's electronic permittivity, and is half way between at 0.3 Å. In our tests DD-RSH-CAM gives Cu₂O its measured gap, but makes those of CuCl, CuBr and CuI 0.5 to 0.8 eV too wide.", "The study in r²SCAN has these doubts. At a charge of −2, but for the move of the conduction-band bottom to HSE06's, electrons are bound hardly more deeply than in the perfect crystal, if at all, and may lie on the host. So that charge isn't counted. At a charge of −4, but for the move of the conduction-band bottom to HSE06's, electrons are bound hardly more deeply than in the perfect crystal, if at all, and may lie on the host. So that charge isn't counted. Whether a charge more negative than 0 is stable isn't known, since that turns on an energy that this method can't give. The hybrid ran only on its structures, so a level beside a charge of −2 and −4 isn't settled here either.", "As the Fermi level rises through the gap, the defect's charge seems to go from +2 to +1, then 0, then −4. (+2/+1) lies 0.94 eV above the valence-band top and 3.74 eV below the conduction-band bottom. (+1/0) lies 1.66 eV above the valence-band top and 3.02 eV below the conduction-band bottom. (0/−4) isn't settled, and came out 3.92 eV above the valence-band top and 0.76 eV below the conduction-band bottom. It takes more than one electron at once (negative U), and there the charge −1 lies 0.44 eV higher, −2 lies 0.22 eV higher and −3 lies 0.16 eV higher.", "Counting from the valence-band top, the study from r²SCAN's energies, in HSE06's gap of 3.7 eV, has (+2/+1) at 0.70 eV; (+1/0) at 1.15 eV; (0/−2) at 2.85 eV; (−2/−4) at 2.94 eV. That puts (+2/+1) 2.97 eV, (+1/0) 2.51 eV, (0/−2) 0.82 eV and (−2/−4) 0.73 eV below HSE06's conduction-band bottom. Not all of that study's levels are settled.", "At a charge of +2, its nearest Cu (at first 1.82 Å away) moves about 0.4 Å outwards, and its 3 nearest Sc (at first 2.12 Å away) move about 0.25 Å outwards. At a charge of +1, with one unpaired electron and 45% of the atoms' spin on three Cu, its nearest Cu (at first 1.82 Å away) moves about 0.1 Å inwards, and its 3 nearest Sc (at first 2.12 Å away) move about 0.1 Å outwards. At a charge of 0, its nearest Cu (at first 1.82 Å away) moves about 0.3 Å inwards, and its 3 nearest Sc (at first 2.12 Å away) move by under 0.05 Å on average. At a charge of −4, its nearest Cu (at first 1.82 Å away) moves about 0.3 Å inwards, and its 3 nearest Sc (at first 2.12 Å away) move about 0.05 Å inwards.", "At a charge of −4 the defect has more electrons than its kind usually holds. The extra electrons may be trapped on the host's atoms beside it, and no run shows whether they would be lower if trapped far away."]}, "run_times": {"this_property": ["Our DFT code, r²SCAN DFPT permittivity and Born charges with their ground state (8 atoms, 243 k-points, further k-points of its own for the field's response): 7 s on 16 vCPUs (AMD EPYC).", "Our DFT code, RPA@r²SCAN dielectric matrix at one q-point with its ground state (8 atoms, 9 k-points, 913 empty bands, 150 eV screening cutoff): 10 s on 16 vCPUs (AMD EPYC).", "Our DFT code, DD-RSH-CAM single point (8 atoms, 98 k-points): 22 s on 16 vCPUs (AMD EPYC).", "Our DFT code, DD-RSH-CAM's screened stand-in single point with band energies (8 atoms, 98 k-points, bands at 4 k-points): 32 s on 16 vCPUs (AMD EPYC).", "Our DFT code, r²SCAN single point (8 atoms, 98 k-points): 5 s on 4 vCPUs (AMD EPYC).", "Our DFT code, HSE06 single point with band energies (8 atoms, 98 k-points, bands at 4 k-points): 30 s on 16 vCPUs (AMD EPYC).", "Our DFT code, r²SCAN single point with band energies (8 atoms, 243 k-points, bands at 4 k-points): 5 s on 4 vCPUs (AMD EPYC).", "Our DFT code, r²SCAN DFPT Γ-point phonons, permittivity and Born charges with their ground state (8 atoms, 243 k-points, further k-points of its own for the field's response): 18 s on 16 vCPUs (AMD EPYC).", "pydefect, finite-size charge corrections, 26 runs: 2 to 4 s each on 4 vCPUs, summing to 69 s.", "Its runs, timed or not, include those on the perfect crystal, and the semilocal search for the defect's structures."]}}